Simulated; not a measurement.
{"material": "Yb on InGaP₂(110)", "family": "semiconductors under one contact", "design": {"semiconductor": "InGaP2", "face": "(110)", "contact": "Yb"}, "name": "Yb on InGaP₂(110)", "semiconductor": "InGaP2", "semiconductor_face": "(110)", "contact": "Yb", "contact_structure": "fcc", "contact_space_group": "Fm-3m", "spin": "none, so any magnetic order is left out", "terminating_element": null, "segregated_element": null, "method": "Periodic cells of alternating semiconductor and contact, each with two interfaces and its own orientation of the contact, which takes the strain. The learned potential PET-MAD chose each cell's endings and arrangement. Our DFT code then relaxed all but the semiconductor's middle in r²SCAN (PAW, 480 eV). A barrier joins r²SCAN's Fermi level to the bulk's HSE06 band edges through the electrostatic potential in that middle, with spin–orbit coupling in the valence edge. It and the interface energy are means of the cell's two interfaces. The interface energy is against the bulk semiconductor and the strained contact, whose strain energy is the learned potential's, at the chemical potentials given, which are in the middle of any range that is left free, and against the pure element for any added atoms. That with no reservoir has each cell at the potentials that favour it least, of those that the two crystals allow with the difference between the two mixed elements held as given. A relaxation has settled once its forces are under 0.12 eV/Å and the next step promises under 0.03 eV, or once they are under 0.35 eV/Å and two steps have gained under 0.03 eV.", "check_against_measurements": {"summary": "The calculated electron barriers were compared with 84 published values, for cleanly laid metals and a few silicides on 16 semiconductors, and their difference between two semiconductors under one contact was 0.42 eV off (root mean square), or 0.38 eV without two partly finished cases. Diamond, SiC, GaN and ZnO were then set aside, as their barriers had been 0.6 to 1.2 eV off in separate checks of changing the contact, and on the other eleven it was 0.30 eV off, against 0.58 eV for predicting none, with barriers that were 0.16 eV too low on average, and nearly 0.4 eV on ZnS, ZnTe and CdTe. The difference between two contacts on one III–V crystal was worse than predicting none, and so was that between two nitrides or other such compounds on Si or Ge. On Ge, counting a later comparison, six of the seven contacts that were calculated under 0.35 eV measure 0.49 to 0.60. The ordered alloys, InAs, GaSb, AlSb, AlP, BP, BAs, BeTe, CdSe, the polar faces of CdS, compound contacts on any of these but Si and Ge, hole barriers, interface energies and the effect of changing the face are unchecked.", "properties": {"electron barrier": {"bar": "missed, with an error in a change of 0.42 eV, against a bar of 0.40 and 1.50 for predicting no change, once two partly finished cases are counted", "least_change_taken_as_resolved": "0.45 eV"}}, "failed": {"a barrier's change between two contacts on one III–V crystal": "an error in a change of 0.22 eV, against a bar of 0.40 and 0.17 for predicting no change", "a barrier's change between two nitrides or other such compounds on Si or Ge": "an error in a change of 0.36 eV, against a bar of 0.40 and 0.26 for predicting no change"}}, "notes": ["every interface is clean and at 0 K; the search lets the outer 3 to 4 Å of each crystal mix, which for a reactive metal can take up most or all of the contact, as that may be only 11 Å thick", "the search is short and can miss the lowest arrangement, and the barriers have no image lowering or band bending", "the k-mesh is shifted to leave out the zone's centre, so states at a band's very edge aren't sampled; a negative barrier means that the Fermi level lies in the band, and its size is rough", "VASP supplied the band edges' small steps from the k-mesh to the true extrema, and the spin–orbit shift", "the two mixed elements' chemical potentials differ as the energies of formation of InP and GaP do, or as nearly as the contact allows", "InGaP₂ is an ordered crystal, which stands for the alloy with equal parts"], "caution": "Some of these results are doubtful; see the notes after them.", "electron_barrier_eV": 0.6, "hole_barrier_eV": 1.13, "hse06_band_gap_eV": 1.73, "interface_energy_J_per_m2": null, "interface_energy_with_no_reservoir_J_per_m2": null, "values_are": "means over the cells", "cells_without_a_result": 0, "barrier_standard_error_eV": 0.08, "barrier_standard_error_is": "from the 0.14 eV by which such a contact's cells usually scatter", "chemical_potentials_against_the_elements_eV": {"In": -0.35, "Ga": -0.64, "P": -0.35, "Yb": 0.0}, "cells": [{"contact_face": "(110)", "contact_strains_percent": [-4.9, -5.8], "area_angstrom2": 68.6, "formula": "Ga16In18P37Yb29", "electron_barrier_eV": 0.51, "hole_barrier_eV": 1.22, "interface_energy_J_per_m2": null, "rough_electron_barriers_at_the_semiconductors_upper_and_lower_faces_from_the_field_in_its_middle_eV": [0.58, 0.44], "depth_of_the_deepest_atom_whose_bonding_differs_from_the_bulks_angstrom": 4.1, "k_mesh": [4, 4, 1], "largest_force_eV_per_angstrom": 0.068, "relaxation_settled": true, "thickest_mixed_layer_angstrom": 6.1, "contact_atoms": 29, "contact_atoms_over_3.6_angstrom_from_the_semiconductors": 0, "structure_from_the_learned_potential": {"lattice_angstrom": [[4.002, 5.714, 0.0], [-8.004, 5.714, 0.0], [3.702, -0.392, 39.373]], "species": ["In", "Yb", "P", "Yb", "Yb", "Yb", "Yb", "Yb", "P", "Yb", "P", "Yb", "P", "P", "Ga", "Ga", "Yb", "P", "In", "In", "P", "P", "In", "Ga", "P", "Ga", "P", "Ga", "P", "P", "In", "P", "In", "P", "In", "Ga", "P", "Ga", "P", "Ga", "P", "P", "In", "P", "In", "P", "In", "Ga", "P", "Ga", "P", "Ga", "P", "P", "In", "P", "In", "P", "In", "Ga", "P", "Ga", "P", "Ga", "P", "P", "In", "In", "P", "P", "Ga", "In", "Ga", "P", "Yb", "Yb", "Yb", "P", "Yb", "P", "P", "Yb", "Yb", "Yb", "Yb", "P", "In", "In", "Yb", "Yb", "Yb", "Yb", "Yb", "Yb", "Yb", "Yb", "Yb", "Yb", "Yb", "Yb"], "cartesian_positions_angstrom": [[-1.374, 7.324, -16.01], [-3.155, 4.348, -15.237], [1.35, 2.148, -15.277], [-2.792, 10.486, -14.965], [-4.554, 7.357, -13.219], [1.688, 4.963, -13.57], [-0.831, 7.393, -12.603], [-0.5, 2.327, -13.009], [-4.897, 4.56, -12.818], [-2.904, 4.46, -10.727], [1.657, 6.993, -11.056], [-3.332, 10.126, -11.032], [-2.776, 7.37, -10.42], [-6.186, 8.805, -11.363], [-5.112, 7.014, -9.952], [0.23, 4.951, -10.689], [-0.068, 1.635, -9.351], [-4.177, 4.508, -8.098], [-2.064, 8.465, -8.11], [2.261, 2.998, -7.879], [-3.897, 10.339, -8.077], [0.05, 4.419, -8.119], [-2.17, 3.242, -7.566], [-4.002, 5.714, -6.003], [-2.001, 7.021, -6.003], [4.002, 5.714, -6.003], [-6.003, 7.021, -6.003], [0.0, 5.714, -6.003], [2.001, 7.021, -6.003], [-4.002, 4.406, -4.002], [-2.001, 8.57, -4.002], [-4.002, 10.119, -4.002], [2.001, 2.857, -4.002], [0.0, 4.406, -4.002], [-2.001, 2.857, -4.002], [-4.002, 5.714, -2.001], [-2.001, 7.021, -2.001], [4.002, 5.714, -2.001], [-6.003, 7.021, -2.001], [0.0, 5.714, -2.001], [2.001, 7.021, -2.001], [-4.002, 4.406, 0.0], [-2.001, 8.57, 0.0], [-4.002, 10.119, 0.0], [2.001, 2.857, 0.0], [0.0, 4.406, 0.0], [-2.001, 2.857, 0.0], [-4.002, 5.714, 2.001], [-2.001, 7.021, 2.001], [4.002, 5.714, 2.001], [-6.003, 7.021, 2.001], [0.0, 5.714, 2.001], [2.001, 7.021, 2.001], [-4.002, 4.406, 4.002], [-2.001, 8.57, 4.002], [-4.002, 10.119, 4.002], [2.001, 2.857, 4.002], [0.0, 4.406, 4.002], [-2.001, 2.857, 4.002], [-4.002, 5.714, 6.003], [-2.001, 7.021, 6.003], [4.002, 5.714, 6.003], [-6.003, 7.021, 6.003], [0.0, 5.714, 6.003], [2.001, 7.021, 6.003], [-0.032, 4.271, 7.809], [-2.041, 2.634, 8.087], [-5.906, 8.445, 8.121], [-4.098, 10.268, 8.135], [-3.819, 4.554, 8.211], [-1.552, 5.858, 8.839], [-1.982, 8.652, 8.222], [3.134, 6.401, 9.656], [-6.43, 7.225, 10.344], [-0.168, 3.767, 10.628], [-3.625, 6.105, 10.951], [0.028, 7.699, 10.952], [1.989, 5.413, 11.545], [-3.114, 10.323, 11.395], [-2.319, 3.793, 12.457], [-2.521, 7.953, 12.945], [-5.694, 8.477, 13.057], [-1.062, 5.74, 14.213], [-1.332, 1.264, 13.84], [-4.447, 4.074, 14.277], [-6.634, 5.93, 14.002], [-3.48, 5.762, 16.922], [1.567, 4.82, 16.321], [-1.536, 3.305, 17.086], [-6.488, 7.12, 16.603], [-0.462, 6.911, 17.927], [-3.407, 9.148, 15.768], [-0.637, 1.006, 20.066], [-5.635, 4.603, 19.204], [1.235, 4.0, 19.781], [-3.853, 7.654, 19.423], [-4.0, 9.794, 22.56], [-0.772, 7.417, 22.102], [-5.473, 6.605, 22.624], [-2.364, 4.271, 20.716]]}, "structure_relaxed_in_r2scan": {"lattice_angstrom": [[4.002, 5.714, 0.0], [-8.004, 5.714, 0.0], [3.318, -0.201, 37.209]], "species": ["In", "Yb", "P", "Yb", "Yb", "Yb", "Yb", "Yb", "P", "Yb", "P", "Yb", "P", "P", "Ga", "Ga", "Yb", "P", "In", "In", "P", "P", "In", "Ga", "P", "Ga", "P", "Ga", "P", "P", "In", "P", "In", "P", "In", "Ga", "P", "Ga", "P", "Ga", "P", "P", "In", "P", "In", "P", "In", "Ga", "P", "Ga", "P", "Ga", "P", "P", "In", "P", "In", "P", "In", "Ga", "P", "Ga", "P", "Ga", "P", "P", "In", "In", "P", "P", "Ga", "In", "Ga", "P", "Yb", "Yb", "Yb", "P", "Yb", "P", "P", "Yb", "Yb", "Yb", "Yb", "P", "In", "In", "Yb", "Yb", "Yb", "Yb", "Yb", "Yb", "Yb", "Yb", "Yb", "Yb", "Yb", "Yb"], "cartesian_positions_angstrom": [[-0.924, 7.373, -15.458], [-2.977, 4.506, -14.647], [1.381, 1.763, -15.147], [-2.851, 10.454, -14.542], [-4.82, 7.343, -12.811], [1.947, 5.492, -12.613], [-0.725, 7.483, -12.2], [-0.315, 2.722, -12.68], [-4.868, 4.526, -12.613], [-2.94, 4.678, -10.618], [1.752, 7.604, -10.658], [-3.107, 10.11, -10.832], [-2.806, 7.418, -10.378], [-6.142, 9.024, -11.057], [-5.125, 6.817, -9.804], [0.175, 5.021, -10.316], [0.119, 1.562, -9.31], [-4.12, 4.514, -8.064], [-2.045, 8.53, -8.07], [2.322, 2.994, -7.936], [-3.874, 10.391, -8.067], [0.023, 4.293, -7.993], [-2.246, 2.896, -7.96], [-4.002, 5.714, -6.003], [-2.001, 7.021, -6.003], [4.002, 5.714, -6.003], [-6.003, 7.021, -6.003], [0.0, 5.714, -6.003], [2.001, 7.021, -6.003], [-4.002, 4.406, -4.002], [-2.001, 8.57, -4.002], [-4.002, 10.119, -4.002], [2.001, 2.857, -4.002], [0.0, 4.406, -4.002], [-2.001, 2.857, -4.002], [-4.002, 5.714, -2.001], [-2.001, 7.021, -2.001], [4.002, 5.714, -2.001], [-6.003, 7.021, -2.001], [0.0, 5.714, -2.001], [2.001, 7.021, -2.001], [-4.002, 4.406, 0.0], [-2.001, 8.57, 0.0], [-4.002, 10.119, 0.0], [2.001, 2.857, 0.0], [0.0, 4.406, 0.0], [-2.001, 2.857, 0.0], [-4.002, 5.714, 2.001], [-2.001, 7.021, 2.001], [4.002, 5.714, 2.001], [-6.003, 7.021, 2.001], [0.0, 5.714, 2.001], [2.001, 7.021, 2.001], [-4.002, 4.406, 4.002], [-2.001, 8.57, 4.002], [-4.002, 10.119, 4.002], [2.001, 2.857, 4.002], [0.0, 4.406, 4.002], [-2.001, 2.857, 4.002], [-4.002, 5.714, 6.003], [-2.001, 7.021, 6.003], [4.002, 5.714, 6.003], [-6.003, 7.021, 6.003], [0.0, 5.714, 6.003], [2.001, 7.021, 6.003], [-0.013, 4.351, 7.886], [-2.03, 2.716, 8.06], [-5.925, 8.486, 8.119], [-4.038, 10.232, 8.126], [-3.846, 4.568, 8.265], [-1.478, 5.809, 9.202], [-1.942, 8.499, 8.258], [3.078, 6.373, 9.59], [-6.395, 7.211, 10.338], [-0.153, 3.646, 10.594], [-3.676, 5.974, 10.94], [0.118, 7.686, 10.88], [1.92, 5.312, 11.446], [-3.154, 10.344, 11.216], [-2.261, 3.596, 12.518], [-2.486, 7.999, 12.62], [-5.626, 8.36, 12.831], [-1.163, 5.83, 13.824], [-1.217, 1.068, 13.544], [-4.504, 3.978, 14.023], [-6.565, 5.845, 13.732], [-3.303, 5.711, 16.537], [1.549, 4.715, 15.786], [-1.394, 3.275, 16.176], [-6.214, 7.122, 16.174], [-0.4, 6.909, 17.257], [-3.396, 9.258, 15.429], [-0.859, 0.541, 18.565], [-5.565, 4.573, 18.614], [1.05, 3.659, 18.944], [-3.747, 7.553, 19.027], [-4.103, 9.903, 21.514], [-0.739, 7.264, 20.844], [-6.1, 6.946, 21.428], [-2.292, 3.958, 19.477]]}}, {"contact_face": "(111)", "contact_strains_percent": [3.6, -5.7], "area_angstrom2": 114.3, "formula": "Ga31In31P65Yb52", "electron_barrier_eV": 0.66, "hole_barrier_eV": 1.08, "interface_energy_J_per_m2": null, "rough_electron_barriers_at_the_semiconductors_upper_and_lower_faces_from_the_field_in_its_middle_eV": [0.75, 0.57], "depth_of_the_deepest_atom_whose_bonding_differs_from_the_bulks_angstrom": 3.9, "k_mesh": [4, 2, 1], "largest_force_eV_per_angstrom": 0.068, "relaxation_settled": false, "thickest_mixed_layer_angstrom": 5.4, "contact_atoms": 52, "contact_atoms_over_3.6_angstrom_from_the_semiconductors": 12, "structure_from_the_learned_potential": {"lattice_angstrom": [[4.002, 5.714, 0.0], [-12.006, 11.427, 0.0], [-1.174, -3.911, 42.768]], "species": ["P", "P", "P", "In", "Ga", "Yb", "Yb", "Yb", "Yb", "Yb", "Yb", "Yb", "Ga", "P", "P", "P", "P", "In", "Yb", "Yb", "P", "P", "Ga", "Ga", "P", "Ga", "Yb", "Ga", "In", "In", "In", "P", "In", "In", "P", "P", "P", "P", "Ga", "P", "Ga", "P", "Ga", "P", "Ga", "P", "Ga", "P", "P", "In", "P", "In", "P", "In", "P", "In", "P", "In", "Ga", "P", "Ga", "P", "Ga", "P", "Ga", "P", "Ga", "P", "P", "In", "P", "In", "P", "In", "P", "In", "P", "In", "Ga", "P", "Ga", "P", "Ga", "P", "Ga", "P", "Ga", "P", "P", "In", "P", "In", "P", "In", "P", "In", "P", "In", "Ga", "P", "Ga", "P", "Ga", "P", "Ga", "P", "Ga", "P", "P", "P", "P", "P", "In", "In", "In", "P", "In", "In", "Ga", "Ga", "Ga", "Ga", "P", "P", "P", "Ga", "P", "Yb", "Yb", "P", "P", "In", "Yb", "Yb", "P", "Yb", "In", "Yb", "P", "P", "Yb", "Yb", "Yb", "Yb", "Yb", "Yb", "In", "In", "P", "Yb", "Yb", "Yb", "Yb", "Yb", "Yb", "Yb", "Yb", "Yb", "Yb", "Yb", "Yb", "Yb", "Yb", "Yb", "Yb", "Yb", "Yb", "Yb", "Yb", "Yb", "Yb", "Yb", "Yb", "Yb", "Yb", "Yb", "Yb", "Yb", "Yb"], "cartesian_positions_angstrom": [[-5.323, 8.253, -15.454], [-7.037, 15.606, -15.241], [2.686, 7.472, -15.127], [0.199, 7.961, -14.26], [-0.292, 10.48, -15.036], [-6.788, 12.996, -13.729], [-2.482, 11.639, -13.126], [-2.966, 7.067, -13.432], [-9.967, 10.834, -12.607], [2.636, 4.899, -13.508], [-5.694, 9.451, -12.718], [-0.632, 2.767, -12.288], [-0.019, 5.842, -12.673], [-9.701, 13.615, -12.48], [-3.078, 9.304, -11.588], [-6.186, 11.727, -11.036], [-1.862, 5.341, -11.323], [-8.56, 8.358, -11.533], [-0.178, 9.182, -11.07], [-7.712, 14.14, -10.474], [-6.519, 7.224, -10.356], [1.747, 7.134, -10.167], [-3.981, 10.992, -10.075], [-8.31, 17.093, -10.398], [-10.177, 12.752, -10.265], [-8.243, 10.82, -10.101], [-3.685, 7.038, -9.809], [-0.438, 6.2, -9.55], [-6.11, 8.538, -8.038], [-5.88, 14.172, -8.098], [-2.01, 2.864, -8.018], [-3.92, 9.918, -7.972], [-10.02, 14.36, -7.998], [-1.64, 8.497, -8.005], [-3.925, 4.585, -8.117], [-7.974, 15.937, -8.125], [-0.038, 4.444, -7.994], [-8.016, 10.138, -7.892], [-8.004, 11.427, -6.003], [-6.003, 12.735, -6.003], [-4.002, 5.714, -6.003], [-2.001, 7.021, -6.003], [-4.002, 11.427, -6.003], [-6.003, 7.021, -6.003], [4.002, 5.714, -6.003], [-10.005, 12.735, -6.003], [0.0, 5.714, -6.003], [2.001, 7.021, -6.003], [-8.004, 10.119, -4.002], [-6.003, 14.284, -4.002], [-4.002, 4.406, -4.002], [-2.001, 8.57, -4.002], [-4.002, 10.119, -4.002], [-6.003, 8.57, -4.002], [-8.004, 15.833, -4.002], [2.001, 2.857, -4.002], [0.0, 4.406, -4.002], [-2.001, 2.857, -4.002], [-8.004, 11.427, -2.001], [-6.003, 12.735, -2.001], [-4.002, 5.714, -2.001], [-2.001, 7.021, -2.001], [-4.002, 11.427, -2.001], [-6.003, 7.021, -2.001], [4.002, 5.714, -2.001], [-10.005, 12.735, -2.001], [0.0, 5.714, -2.001], [2.001, 7.021, -2.001], [-8.004, 10.119, 0.0], [-6.003, 14.284, 0.0], [-4.002, 4.406, 0.0], [-2.001, 8.57, 0.0], [-4.002, 10.119, 0.0], [-6.003, 8.57, 0.0], [-8.004, 15.833, 0.0], [2.001, 2.857, 0.0], [0.0, 4.406, 0.0], [-2.001, 2.857, 0.0], [-8.004, 11.427, 2.001], [-6.003, 12.735, 2.001], [-4.002, 5.714, 2.001], [-2.001, 7.021, 2.001], [-4.002, 11.427, 2.001], [-6.003, 7.021, 2.001], [4.002, 5.714, 2.001], [-10.005, 12.735, 2.001], [0.0, 5.714, 2.001], [2.001, 7.021, 2.001], [-8.004, 10.119, 4.002], [-6.003, 14.284, 4.002], [-4.002, 4.406, 4.002], [-2.001, 8.57, 4.002], [-4.002, 10.119, 4.002], [-6.003, 8.57, 4.002], [-8.004, 15.833, 4.002], [2.001, 2.857, 4.002], [0.0, 4.406, 4.002], [-2.001, 2.857, 4.002], [-8.004, 11.427, 6.003], [-6.003, 12.735, 6.003], [-4.002, 5.714, 6.003], [-2.001, 7.021, 6.003], [-4.002, 11.427, 6.003], [-6.003, 7.021, 6.003], [4.002, 5.714, 6.003], [-10.005, 12.735, 6.003], [0.0, 5.714, 6.003], [2.001, 7.021, 6.003], [-0.088, 4.246, 7.809], [-3.987, 4.228, 7.874], [-4.044, 10.104, 8.013], [-8.033, 15.984, 8.032], [-5.984, 14.448, 7.899], [-9.963, 14.342, 7.956], [-2.061, 8.511, 8.058], [-7.949, 10.313, 8.195], [-6.01, 8.513, 8.064], [-2.002, 2.646, 8.151], [-3.979, 5.476, 9.8], [-0.232, 5.349, 9.826], [-7.821, 12.04, 10.117], [-4.03, 11.382, 10.032], [-2.053, 6.92, 10.051], [-5.711, 13.162, 10.112], [-5.944, 6.838, 10.088], [1.935, 6.514, 10.044], [-9.533, 13.682, 10.397], [-7.328, 15.842, 10.833], [-7.321, 9.08, 11.254], [-3.853, 4.337, 11.981], [-4.658, 10.098, 11.98], [-1.407, 3.537, 11.553], [-0.29, 7.194, 12.444], [-3.944, 7.35, 12.199], [2.702, 6.69, 12.225], [-2.258, 10.706, 13.465], [-9.198, 12.315, 12.603], [-5.944, 12.486, 12.957], [-7.546, 14.858, 13.568], [-7.378, 7.67, 13.889], [0.111, 0.508, 14.652], [-2.5, 4.318, 14.8], [1.571, 3.904, 12.797], [-5.271, 9.366, 14.796], [-8.306, 13.81, 16.074], [-8.903, 9.963, 14.588], [-2.236, 7.642, 15.077], [-4.76, 6.628, 16.258], [-6.846, 11.226, 16.374], [-9.422, 10.65, 18.029], [-6.94, 12.878, 19.674], [0.232, 2.752, 17.657], [3.105, 4.826, 19.321], [0.642, 6.372, 16.347], [-2.634, 6.058, 18.583], [-2.77, 2.469, 19.685], [-1.769, 9.616, 17.52], [-5.588, 9.297, 18.564], [-8.176, 6.901, 16.651], [-10.622, 13.051, 21.404], [-12.513, 10.038, 23.42], [-0.156, 5.011, 21.362], [-2.177, 1.974, 23.375], [-1.964, 8.587, 21.327], [-5.386, 9.01, 22.629], [-3.672, 5.474, 22.62], [-7.208, 6.297, 20.486], [-6.702, 12.477, 23.686], [-8.921, 9.736, 21.656], [-12.095, 15.871, 25.228], [-14.055, 12.326, 27.155], [-1.636, 7.888, 25.022], [-3.597, 4.742, 26.325], [-6.984, 5.627, 24.438], [-5.233, 11.533, 27.268], [-4.94, 8.093, 26.374], [-8.321, 9.423, 25.403], [-11.647, 9.024, 27.243], [-10.33, 12.616, 25.497]]}, "structure_relaxed_in_r2scan": {"lattice_angstrom": [[4.002, 5.714, 0.0], [-12.006, 11.427, 0.0], [-1.065, -4.455, 40.953]], "species": ["P", "P", "P", "In", "Ga", "Yb", "Yb", "Yb", "Yb", "Yb", "Yb", "Yb", "Ga", "P", "P", "P", "P", "In", "Yb", "Yb", "P", "P", "Ga", "Ga", "P", "Ga", "Yb", "Ga", "In", "In", "In", "P", "In", "In", "P", "P", "P", "P", "Ga", "P", "Ga", "P", "Ga", "P", "Ga", "P", "Ga", "P", "P", "In", "P", "In", "P", "In", "P", "In", "P", "In", "Ga", "P", "Ga", "P", "Ga", "P", "Ga", "P", "Ga", "P", "P", "In", "P", "In", "P", "In", "P", "In", "P", "In", "Ga", "P", "Ga", "P", "Ga", "P", "Ga", "P", "Ga", "P", "P", "In", "P", "In", "P", "In", "P", "In", "P", "In", "Ga", "P", "Ga", "P", "Ga", "P", "Ga", "P", "Ga", "P", "P", "P", "P", "P", "In", "In", "In", "P", "In", "In", "Ga", "Ga", "Ga", "Ga", "P", "P", "P", "Ga", "P", "Yb", "Yb", "P", "P", "In", "Yb", "Yb", "P", "Yb", "In", "Yb", "P", "P", "Yb", "Yb", "Yb", "Yb", "Yb", "Yb", "In", "In", "P", "Yb", "Yb", "Yb", "Yb", "Yb", "Yb", "Yb", "Yb", "Yb", "Yb", "Yb", "Yb", "Yb", "Yb", "Yb", "Yb", "Yb", "Yb", "Yb", "Yb", "Yb", "Yb", "Yb", "Yb", "Yb", "Yb", "Yb", "Yb", "Yb", "Yb"], "cartesian_positions_angstrom": [[-5.362, 8.257, -14.775], [-6.733, 16.027, -14.98], [2.83, 7.604, -14.566], [0.136, 7.619, -14.31], [-0.127, 10.33, -14.313], [-6.606, 13.34, -13.613], [-2.411, 11.695, -12.895], [-2.9, 7.088, -13.183], [-9.848, 11.275, -12.311], [2.908, 5.069, -13.316], [-5.596, 9.368, -12.221], [-0.007, 2.799, -11.749], [0.319, 5.861, -12.235], [-9.293, 13.81, -13.103], [-2.946, 9.29, -11.483], [-6.401, 11.773, -11.267], [-1.836, 5.218, -11.379], [-8.72, 8.581, -11.271], [-0.016, 9.121, -11.116], [-7.982, 14.111, -10.594], [-6.507, 7.334, -10.363], [1.775, 7.092, -10.251], [-3.969, 11.085, -10.112], [-8.222, 17.053, -10.192], [-10.213, 12.708, -9.895], [-8.303, 11.034, -9.873], [-3.688, 6.888, -9.899], [-0.504, 6.218, -9.527], [-6.08, 8.566, -8.026], [-5.958, 14.035, -8.245], [-2.056, 2.879, -8.042], [-3.944, 9.999, -8.0], [-10.046, 14.35, -7.929], [-1.743, 8.513, -8.075], [-3.971, 4.581, -8.146], [-8.001, 15.825, -8.075], [-0.058, 4.452, -7.986], [-8.078, 10.04, -7.82], [-8.004, 11.427, -6.003], [-6.003, 12.735, -6.003], [-4.002, 5.714, -6.003], [-2.001, 7.021, -6.003], [-4.002, 11.427, -6.003], [-6.003, 7.021, -6.003], [4.002, 5.714, -6.003], [-10.005, 12.735, -6.003], [0.0, 5.714, -6.003], [2.001, 7.021, -6.003], [-8.004, 10.119, -4.002], [-6.003, 14.284, -4.002], [-4.002, 4.406, -4.002], [-2.001, 8.57, -4.002], [-4.002, 10.119, -4.002], [-6.003, 8.57, -4.002], [-8.004, 15.833, -4.002], [2.001, 2.857, -4.002], [0.0, 4.406, -4.002], [-2.001, 2.857, -4.002], [-8.004, 11.427, -2.001], [-6.003, 12.735, -2.001], [-4.002, 5.714, -2.001], [-2.001, 7.021, -2.001], [-4.002, 11.427, -2.001], [-6.003, 7.021, -2.001], [4.002, 5.714, -2.001], [-10.005, 12.735, -2.001], [0.0, 5.714, -2.001], [2.001, 7.021, -2.001], [-8.004, 10.119, 0.0], [-6.003, 14.284, 0.0], [-4.002, 4.406, 0.0], [-2.001, 8.57, 0.0], [-4.002, 10.119, 0.0], [-6.003, 8.57, 0.0], [-8.004, 15.833, 0.0], [2.001, 2.857, 0.0], [0.0, 4.406, 0.0], [-2.001, 2.857, 0.0], [-8.004, 11.427, 2.001], [-6.003, 12.735, 2.001], [-4.002, 5.714, 2.001], [-2.001, 7.021, 2.001], [-4.002, 11.427, 2.001], [-6.003, 7.021, 2.001], [4.002, 5.714, 2.001], [-10.005, 12.735, 2.001], [0.0, 5.714, 2.001], [2.001, 7.021, 2.001], [-8.004, 10.119, 4.002], [-6.003, 14.284, 4.002], [-4.002, 4.406, 4.002], [-2.001, 8.57, 4.002], [-4.002, 10.119, 4.002], [-6.003, 8.57, 4.002], [-8.004, 15.833, 4.002], [2.001, 2.857, 4.002], [0.0, 4.406, 4.002], [-2.001, 2.857, 4.002], [-8.004, 11.427, 6.003], [-6.003, 12.735, 6.003], [-4.002, 5.714, 6.003], [-2.001, 7.021, 6.003], [-4.002, 11.427, 6.003], [-6.003, 7.021, 6.003], [4.002, 5.714, 6.003], [-10.005, 12.735, 6.003], [0.0, 5.714, 6.003], [2.001, 7.021, 6.003], [-0.089, 4.306, 7.913], [-3.956, 4.25, 7.925], [-4.035, 10.105, 8.021], [-8.017, 15.978, 8.011], [-5.986, 14.435, 7.871], [-9.982, 14.362, 7.972], [-2.023, 8.505, 8.093], [-7.962, 10.284, 8.144], [-6.031, 8.519, 8.068], [-1.966, 2.616, 8.191], [-3.955, 5.466, 9.894], [-0.242, 5.282, 10.055], [-7.907, 11.927, 10.262], [-4.095, 11.42, 10.023], [-2.031, 6.942, 10.122], [-5.763, 13.205, 10.14], [-5.967, 6.842, 10.152], [1.934, 6.59, 10.186], [-9.501, 13.735, 10.426], [-7.286, 15.694, 10.677], [-7.368, 9.001, 11.165], [-3.97, 4.502, 12.125], [-4.833, 10.157, 11.953], [-1.363, 3.926, 12.329], [-0.32, 7.448, 12.39], [-3.938, 7.486, 12.081], [2.573, 6.944, 12.406], [-2.479, 11.008, 13.221], [-9.471, 12.494, 12.754], [-6.124, 12.563, 12.838], [-7.539, 15.076, 13.39], [-7.656, 7.844, 13.749], [-0.131, 0.385, 14.668], [-3.079, 4.628, 14.96], [1.749, 4.223, 12.409], [-5.486, 9.454, 14.558], [-8.324, 13.87, 15.716], [-9.047, 10.042, 14.513], [-2.493, 8.018, 14.979], [-5.085, 6.781, 16.039], [-6.966, 11.398, 16.039], [-9.462, 10.952, 17.646], [-7.011, 13.186, 19.126], [0.241, 2.964, 17.199], [3.037, 5.136, 18.536], [0.179, 6.58, 16.276], [-3.048, 6.48, 18.346], [-2.684, 2.842, 19.159], [-1.937, 9.832, 17.448], [-5.857, 9.548, 18.074], [-8.382, 6.989, 16.381], [-10.765, 13.223, 20.585], [-12.407, 9.97, 22.177], [-0.118, 5.286, 20.401], [-2.13, 1.915, 22.712], [-1.686, 8.716, 21.03], [-5.215, 9.04, 21.652], [-3.493, 5.624, 21.886], [-7.352, 6.395, 20.101], [-6.468, 12.293, 22.876], [-8.823, 9.963, 20.886], [-11.839, 15.74, 23.947], [-14.079, 11.626, 26.262], [-1.423, 7.582, 24.353], [-3.586, 4.685, 25.259], [-6.732, 5.406, 23.71], [-5.012, 11.281, 26.149], [-4.664, 8.154, 24.923], [-8.136, 9.327, 24.179], [-11.628, 8.686, 25.597], [-10.235, 12.438, 24.258]]}}, {"contact_face": "(111)", "contact_strains_percent": [3.0, -5.2], "area_angstrom2": 114.3, "formula": "Ga34In32P70Yb52", "electron_barrier_eV": 0.64, "hole_barrier_eV": 1.09, "interface_energy_J_per_m2": null, "rough_electron_barriers_at_the_semiconductors_upper_and_lower_faces_from_the_field_in_its_middle_eV": [0.44, 0.85], "depth_of_the_deepest_atom_whose_bonding_differs_from_the_bulks_angstrom": 4.0, "k_mesh": [4, 2, 1], "largest_force_eV_per_angstrom": 0.147, "relaxation_settled": false, "thickest_mixed_layer_angstrom": 5.7, "contact_atoms": 52, "contact_atoms_over_3.6_angstrom_from_the_semiconductors": 14, "structure_from_the_learned_potential": {"lattice_angstrom": [[-8.004, 5.714, 0.0], [-4.002, -11.427, 0.0], [0.349, 4.463, 44.755]], "species": ["Ga", "P", "Ga", "Yb", "Yb", "Yb", "Yb", "Yb", "Yb", "Yb", "P", "In", "P", "P", "Yb", "P", "Yb", "In", "In", "Yb", "Ga", "Ga", "Yb", "Yb", "In", "P", "P", "P", "P", "In", "P", "P", "P", "P", "P", "Ga", "Ga", "Ga", "Ga", "P", "Ga", "In", "In", "In", "In", "In", "P", "P", "P", "P", "P", "Ga", "P", "Ga", "P", "Ga", "P", "Ga", "P", "Ga", "P", "P", "In", "P", "In", "P", "In", "P", "In", "P", "In", "Ga", "P", "Ga", "P", "Ga", "P", "Ga", "P", "Ga", "P", "P", "In", "P", "In", "P", "In", "P", "In", "P", "In", "Ga", "P", "Ga", "P", "Ga", "P", "Ga", "P", "Ga", "P", "P", "In", "P", "In", "P", "In", "P", "In", "P", "In", "Ga", "P", "Ga", "P", "Ga", "P", "Ga", "P", "Ga", "P", "P", "P", "In", "P", "P", "In", "In", "In", "In", "P", "Ga", "Ga", "Ga", "P", "P", "Ga", "P", "P", "Ga", "Yb", "Yb", "Yb", "P", "P", "P", "P", "P", "Yb", "Yb", "Yb", "Yb", "Yb", "Yb", "Yb", "In", "In", "P", "Yb", "Yb", "Yb", "Yb", "Yb", "Yb", "Yb", "Yb", "Yb", "Yb", "Yb", "Yb", "Yb", "Yb", "Yb", "Yb", "Yb", "Yb", "Yb", "Yb", "Yb", "Yb", "Yb", "Yb", "Yb", "Yb", "Yb", "Yb", "Yb", "Yb"], "cartesian_positions_angstrom": [[-2.58, -0.952, -17.879], [-5.655, 4.193, -17.303], [-5.145, -0.294, -17.756], [-11.724, -4.917, -16.938], [-7.384, 1.902, -16.725], [-7.797, -5.462, -16.026], [-9.274, -2.072, -17.136], [-3.526, 1.982, -16.176], [-3.18, -3.077, -15.495], [-4.375, -6.589, -15.364], [-9.571, 0.246, -15.443], [-1.598, -0.566, -14.835], [-5.803, -3.953, -14.688], [-10.027, -3.79, -14.705], [-6.343, 4.617, -14.229], [-5.72, 1.791, -14.127], [-6.104, -1.044, -14.405], [-6.635, -7.887, -13.496], [-9.926, -1.467, -13.342], [-8.438, 1.458, -13.014], [-3.44, 0.788, -13.221], [-4.522, -4.415, -12.692], [-7.943, -3.974, -12.504], [-4.125, -9.8, -12.474], [-2.661, -2.481, -12.02], [-4.242, -6.812, -12.254], [-7.819, -1.172, -12.034], [-8.291, -6.748, -12.0], [-8.174, 4.307, -11.914], [-5.895, 2.833, -11.653], [-4.454, -0.829, -11.874], [-5.951, -4.37, -10.281], [-10.054, -4.368, -10.204], [-2.028, -4.39, -10.132], [-1.937, 1.376, -10.139], [-4.014, -5.754, -9.975], [-8.044, -0.057, -9.93], [-8.02, -5.685, -9.886], [-8.036, 5.64, -9.847], [-6.036, 1.281, -9.769], [-3.927, 0.119, -9.812], [-5.994, -2.901, -8.124], [-10.037, -2.933, -8.101], [-2.017, -2.917, -8.042], [-5.954, -8.621, -8.066], [-5.994, 2.948, -7.897], [-3.991, -7.034, -8.001], [-8.028, -1.372, -7.982], [-7.945, -7.022, -7.97], [-8.039, 4.366, -7.912], [-3.996, -1.34, -7.967], [-8.004, -5.714, -6.003], [-6.003, 1.308, -6.003], [-8.004, 0.0, -6.003], [-10.005, -4.406, -6.003], [-4.002, -5.714, -6.003], [-2.001, 1.308, -6.003], [-4.002, 0.0, -6.003], [-6.003, -4.406, -6.003], [0.0, 0.0, -6.003], [-2.001, -4.406, -6.003], [-8.004, -7.021, -4.002], [-6.003, 2.857, -4.002], [-8.004, -1.308, -4.002], [-10.005, -2.857, -4.002], [-4.002, -7.021, -4.002], [-6.003, -8.57, -4.002], [-4.002, -1.308, -4.002], [-6.003, -2.857, -4.002], [-8.004, 4.406, -4.002], [-2.001, -2.857, -4.002], [-8.004, -5.714, -2.001], [-6.003, 1.308, -2.001], [-8.004, 0.0, -2.001], [-10.005, -4.406, -2.001], [-4.002, -5.714, -2.001], [-2.001, 1.308, -2.001], [-4.002, 0.0, -2.001], [-6.003, -4.406, -2.001], [0.0, 0.0, -2.001], [-2.001, -4.406, -2.001], [-8.004, -7.021, 0.0], [-6.003, 2.857, 0.0], [-8.004, -1.308, 0.0], [-10.005, -2.857, 0.0], [-4.002, -7.021, 0.0], [-6.003, -8.57, 0.0], [-4.002, -1.308, 0.0], [-6.003, -2.857, 0.0], [-8.004, 4.406, 0.0], [-2.001, -2.857, 0.0], [-8.004, -5.714, 2.001], [-6.003, 1.308, 2.001], [-8.004, 0.0, 2.001], [-10.005, -4.406, 2.001], [-4.002, -5.714, 2.001], [-2.001, 1.308, 2.001], [-4.002, 0.0, 2.001], [-6.003, -4.406, 2.001], [0.0, 0.0, 2.001], [-2.001, -4.406, 2.001], [-8.004, -7.021, 4.002], [-6.003, 2.857, 4.002], [-8.004, -1.308, 4.002], [-10.005, -2.857, 4.002], [-4.002, -7.021, 4.002], [-6.003, -8.57, 4.002], [-4.002, -1.308, 4.002], [-6.003, -2.857, 4.002], [-8.004, 4.406, 4.002], [-2.001, -2.857, 4.002], [-8.004, -5.714, 6.003], [-6.003, 1.308, 6.003], [-8.004, 0.0, 6.003], [-10.005, -4.406, 6.003], [-4.002, -5.714, 6.003], [-2.001, 1.308, 6.003], [-4.002, 0.0, 6.003], [-6.003, -4.406, 6.003], [0.0, 0.0, 6.003], [-2.001, -4.406, 6.003], [-3.966, -1.285, 7.93], [-4.065, -6.994, 8.004], [-5.82, -2.961, 8.021], [-7.942, -1.424, 8.069], [-8.04, -6.961, 8.117], [-9.937, -2.958, 8.0], [-6.094, -8.564, 7.997], [-1.954, -2.8, 7.985], [-6.031, 2.915, 7.962], [-7.98, 4.546, 8.249], [-4.652, -4.949, 9.393], [-4.062, -0.106, 9.971], [-8.146, 0.022, 9.994], [-6.16, 1.308, 9.92], [-2.177, -4.364, 10.026], [-4.04, -10.905, 10.258], [-2.183, 1.477, 10.09], [-9.823, -4.21, 10.318], [-8.158, -6.238, 10.48], [-2.992, -7.211, 10.694], [-6.928, -2.952, 11.064], [-8.114, 3.214, 11.195], [-5.804, -5.828, 11.324], [-4.425, -1.592, 11.886], [-8.554, -0.853, 12.331], [-8.723, -7.552, 12.487], [-0.274, 0.116, 12.743], [-5.683, 0.952, 12.604], [-3.53, -4.35, 12.575], [-5.981, -8.704, 12.624], [-9.964, -3.499, 13.408], [-2.585, -1.201, 14.044], [-6.902, -5.687, 14.139], [-6.525, -1.744, 14.836], [-6.596, 4.394, 14.259], [-8.534, 1.259, 14.359], [-4.134, -7.314, 14.659], [-9.912, -1.895, 17.04], [-6.519, -3.603, 18.43], [-3.533, -4.416, 16.099], [-9.338, -5.838, 17.352], [-5.709, -7.202, 17.266], [-8.207, 3.167, 16.942], [-4.66, 2.028, 15.854], [-0.546, 1.198, 15.699], [-7.014, 0.117, 18.78], [-3.352, -0.842, 17.991], [-12.136, -4.289, 19.525], [-8.781, -5.416, 21.419], [-5.214, -6.666, 20.949], [-7.62, 3.611, 20.73], [-8.125, -8.899, 19.743], [-10.676, 1.576, 19.779], [-6.388, 0.672, 22.787], [-2.778, -0.361, 21.935], [-9.387, -1.653, 21.304], [-5.774, -2.988, 22.098], [-10.183, 5.676, 25.837], [-11.001, -7.325, 24.601], [-7.535, -8.395, 23.835], [-10.078, 2.063, 23.64], [-5.514, 1.248, 26.691], [-12.872, -0.293, 24.563], [-8.776, -1.026, 25.168], [-5.125, -2.481, 25.782], [-11.748, -3.743, 23.57], [-8.368, -4.658, 25.172]]}, "structure_relaxed_in_r2scan": {"lattice_angstrom": [[-8.004, 5.714, 0.0], [-4.002, -11.427, 0.0], [0.872, 4.579, 42.705]], "species": ["Ga", "P", "Ga", "Yb", "Yb", "Yb", "Yb", "Yb", "Yb", "Yb", "P", "In", "P", "P", "Yb", "P", "Yb", "In", "In", "Yb", "Ga", "Ga", "Yb", "Yb", "In", "P", "P", "P", "P", "In", "P", "P", "P", "P", "P", "Ga", "Ga", "Ga", "Ga", "P", "Ga", "In", "In", "In", "In", "In", "P", "P", "P", "P", "P", "Ga", "P", "Ga", "P", "Ga", "P", "Ga", "P", "Ga", "P", "P", "In", "P", "In", "P", "In", "P", "In", "P", "In", "Ga", "P", "Ga", "P", "Ga", "P", "Ga", "P", "Ga", "P", "P", "In", "P", "In", "P", "In", "P", "In", "P", "In", "Ga", "P", "Ga", "P", "Ga", "P", "Ga", "P", "Ga", "P", "P", "In", "P", "In", "P", "In", "P", "In", "P", "In", "Ga", "P", "Ga", "P", "Ga", "P", "Ga", "P", "Ga", "P", "P", "P", "In", "P", "P", "In", "In", "In", "In", "P", "Ga", "Ga", "Ga", "P", "P", "Ga", "P", "P", "Ga", "Yb", "Yb", "Yb", "P", "P", "P", "P", "P", "Yb", "Yb", "Yb", "Yb", "Yb", "Yb", "Yb", "In", "In", "P", "Yb", "Yb", "Yb", "Yb", "Yb", "Yb", "Yb", "Yb", "Yb", "Yb", "Yb", "Yb", "Yb", "Yb", "Yb", "Yb", "Yb", "Yb", "Yb", "Yb", "Yb", "Yb", "Yb", "Yb", "Yb", "Yb", "Yb", "Yb", "Yb", "Yb"], "cartesian_positions_angstrom": [[-2.86, -2.166, -17.915], [-5.926, 4.345, -16.837], [-5.182, -0.284, -17.69], [-11.345, -4.612, -16.79], [-8.089, 2.344, -16.33], [-7.933, -5.531, -15.45], [-8.753, -2.102, -16.208], [-4.375, 2.14, -15.861], [-3.504, -2.904, -15.142], [-4.65, -5.585, -14.237], [-10.002, 0.31, -15.188], [-2.088, -0.147, -15.977], [-6.329, -3.37, -14.91], [-10.1, -3.921, -14.397], [-6.552, 4.691, -14.011], [-6.488, 1.918, -14.118], [-5.968, -0.724, -13.983], [-6.388, -8.036, -13.647], [-10.099, -1.577, -13.169], [-8.81, 1.402, -12.701], [-3.134, 0.759, -13.546], [-3.979, -3.516, -12.116], [-7.9, -3.882, -12.37], [-4.04, -9.923, -12.195], [-1.65, -1.446, -13.289], [-4.32, -7.182, -11.995], [-7.88, -1.164, -12.01], [-8.161, -6.725, -12.306], [-7.841, 4.31, -11.586], [-5.737, 2.753, -11.778], [-3.99, -1.078, -12.047], [-5.948, -4.351, -10.245], [-9.992, -4.364, -10.155], [-2.159, -4.426, -10.18], [-1.928, 1.318, -10.105], [-4.099, -5.853, -9.963], [-8.1, -0.053, -9.932], [-8.013, -5.752, -10.002], [-7.985, 5.679, -9.675], [-5.95, 1.176, -9.888], [-3.85, -0.037, -9.896], [-6.001, -2.926, -8.121], [-9.999, -2.905, -8.086], [-2.042, -2.955, -8.096], [-5.978, -8.637, -8.07], [-5.953, 2.851, -7.991], [-4.004, -7.075, -7.952], [-8.005, -1.343, -7.968], [-7.955, -7.034, -8.017], [-8.014, 4.285, -7.851], [-3.998, -1.368, -7.96], [-8.004, -5.714, -6.003], [-6.003, 1.308, -6.003], [-8.004, 0.0, -6.003], [-10.005, -4.406, -6.003], [-4.002, -5.714, -6.003], [-2.001, 1.308, -6.003], [-4.002, 0.0, -6.003], [-6.003, -4.406, -6.003], [0.0, 0.0, -6.003], [-2.001, -4.406, -6.003], [-8.004, -7.021, -4.002], [-6.003, 2.857, -4.002], [-8.004, -1.308, -4.002], [-10.005, -2.857, -4.002], [-4.002, -7.021, -4.002], [-6.003, -8.57, -4.002], [-4.002, -1.308, -4.002], [-6.003, -2.857, -4.002], [-8.004, 4.406, -4.002], [-2.001, -2.857, -4.002], [-8.004, -5.714, -2.001], [-6.003, 1.308, -2.001], [-8.004, 0.0, -2.001], [-10.005, -4.406, -2.001], [-4.002, -5.714, -2.001], [-2.001, 1.308, -2.001], [-4.002, 0.0, -2.001], [-6.003, -4.406, -2.001], [0.0, 0.0, -2.001], [-2.001, -4.406, -2.001], [-8.004, -7.021, 0.0], [-6.003, 2.857, 0.0], [-8.004, -1.308, 0.0], [-10.005, -2.857, 0.0], [-4.002, -7.021, 0.0], [-6.003, -8.57, 0.0], [-4.002, -1.308, 0.0], [-6.003, -2.857, 0.0], [-8.004, 4.406, 0.0], [-2.001, -2.857, 0.0], [-8.004, -5.714, 2.001], [-6.003, 1.308, 2.001], [-8.004, 0.0, 2.001], [-10.005, -4.406, 2.001], [-4.002, -5.714, 2.001], [-2.001, 1.308, 2.001], [-4.002, 0.0, 2.001], [-6.003, -4.406, 2.001], [0.0, 0.0, 2.001], [-2.001, -4.406, 2.001], [-8.004, -7.021, 4.002], [-6.003, 2.857, 4.002], [-8.004, -1.308, 4.002], [-10.005, -2.857, 4.002], [-4.002, -7.021, 4.002], [-6.003, -8.57, 4.002], [-4.002, -1.308, 4.002], [-6.003, -2.857, 4.002], [-8.004, 4.406, 4.002], [-2.001, -2.857, 4.002], [-8.004, -5.714, 6.003], [-6.003, 1.308, 6.003], [-8.004, 0.0, 6.003], [-10.005, -4.406, 6.003], [-4.002, -5.714, 6.003], [-2.001, 1.308, 6.003], [-4.002, 0.0, 6.003], [-6.003, -4.406, 6.003], [0.0, 0.0, 6.003], [-2.001, -4.406, 6.003], [-4.021, -1.386, 7.942], [-4.154, -6.924, 8.019], [-5.947, -3.033, 8.095], [-8.009, -1.379, 8.064], [-8.037, -6.857, 8.148], [-10.041, -2.949, 8.014], [-6.165, -8.561, 8.012], [-1.933, -2.828, 8.033], [-5.981, 2.975, 7.926], [-7.991, 4.557, 8.179], [-5.412, -5.382, 9.544], [-4.059, -0.163, 9.949], [-7.881, 0.09, 9.984], [-5.947, 1.35, 9.912], [-1.66, -4.084, 10.199], [-4.173, -10.884, 10.178], [-2.303, 1.432, 10.097], [-10.228, -3.889, 10.372], [-8.037, -5.982, 10.798], [-2.611, -6.776, 10.398], [-6.936, -3.186, 11.119], [-7.543, 3.394, 11.168], [-4.983, -6.098, 11.758], [-4.565, -1.668, 11.863], [-8.319, -1.038, 12.24], [-8.603, -7.864, 12.558], [-0.285, 0.044, 12.674], [-5.755, 0.786, 12.51], [-3.25, -4.059, 12.371], [-5.803, -8.711, 12.503], [-10.054, -3.229, 13.138], [-2.666, -1.034, 13.769], [-6.919, -5.748, 13.88], [-6.334, -1.937, 14.399], [-6.219, 4.946, 14.156], [-8.514, 0.691, 14.345], [-4.13, -7.624, 14.75], [-10.036, -2.067, 16.753], [-6.431, -3.62, 17.868], [-3.552, -4.73, 15.694], [-9.353, -5.878, 17.066], [-5.748, -7.242, 16.94], [-8.283, 3.19, 16.125], [-4.614, 2.289, 15.344], [-0.523, 1.093, 15.463], [-7.105, 0.183, 17.61], [-3.402, -0.908, 17.501], [-12.276, -4.239, 19.117], [-8.61, -5.459, 20.472], [-4.963, -6.493, 20.239], [-7.589, 3.695, 19.639], [-8.108, -8.953, 18.952], [-10.475, 1.535, 19.067], [-6.325, 0.737, 21.246], [-2.716, -0.537, 21.286], [-9.206, -1.78, 20.472], [-5.611, -2.979, 21.418], [-9.86, 5.093, 24.832], [-10.742, -7.254, 23.175], [-7.467, -8.435, 22.319], [-9.912, 1.779, 22.68], [-4.941, 1.175, 24.956], [-13.514, -0.383, 23.749], [-7.825, -0.974, 23.869], [-4.785, -2.802, 25.031], [-11.906, -3.659, 22.682], [-8.51, -4.3, 23.712]]}}], "notes_on_the_results": {"why_null": "Values of interface_energy_J_per_m2 and interface_energy_with_no_reservoir_J_per_m2 that aren't known to be sound are left out.", "notes": ["in cell 1 the two interfaces together are rich in the semiconductor's anions, as the search could choose among a face's endings and add atoms; a real contact with fewer to draw on could have another barrier", "in cell 1 none of the contact's atoms is clear of the semiconductor's, so the Fermi level is the reacted layer's, which needn't be a metal", "the relaxation of cells 2 and 3 stopped before it had settled, so those values aren't a fully relaxed interface's", "in all of its cells the two crystals have mixed, so the interface isn't abrupt: the barrier there is that of the mixed layer found, and not of the contact's own crystal and face, and the interface energy includes the heat of that reaction, as far as this thin cell and short search let it go", "the search could add or remove atoms at the chemical potentials given, as if from a reservoir", "in cells 1, 2 and 3 the thin contact has sheared, changed its structure or lost its order, as most atoms in its middle have left its crystal's sites, and the interface energy includes what that gained", "the learned potential has this contact's own cell up to 9% from r²SCAN's, so its choice of cells, and the strain energy that the interface energy rests on, are less sure"]}, "run_times": ["structure search with the learned potential PET-MAD, 3 runs (100 to 188 atoms): 441 to 709 s each on 16 vCPUs (AMD EPYC).", "r²SCAN relaxation in our DFT code (100 atoms): 1,982 s on 16 vCPUs (Intel Xeon).", "r²SCAN single point in our DFT code (100 atoms): 1,632 s on 16 vCPUs (Intel Xeon).", "r²SCAN relaxation in our DFT code, 2 runs (179 to 188 atoms): 4,230 to 4,471 s each on 60 vCPUs (AMD EPYC).", "r²SCAN single point in our DFT code, 2 runs (179 to 188 atoms): 770 to 1,048 s each on 60 vCPUs (AMD EPYC)."]}